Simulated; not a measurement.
{"material": "In(101) on IrO₂(101) (rutile structure)", "family": "metal films on ceramics with which they would react", "design": {"metal": "In(101)", "substrate": "IrO2(101)"}, "interface": "In(101) on IrO₂(101) (rutile structure)", "metal_structure": "body-centred tetragonal", "model": "A clean film on a clean face, at 0 K. It is strained to a common cell with at least six of its atoms to a layer, and never to a smaller one or a multiple of that, even where the two lattices match, so it usually meets the face at many different sites. The work of adhesion is the work to part them, or twice the metal's surface energy if that is less. The contact angle follows from it by the Young–Dupré equation.", "method": "r²SCAN+rVV10 with PAW at 450 eV, in the DFT code. The learned potential PET-MAD searched for the face's reconstruction and the film's placing, and DFT relaxed the lowest that it found, with the ceramic's lower half held and the film's outer layers rigid. There is no dipole correction. Each material's crystal and surface energy, and an insulator's band edges, were calculated once beforehand, and aren't among this design's timed runs.", "check_against_measurements": {"summary": "This method failed its check. On 45 pairs that would react, changes in the work of adhesion were 1.3 J/m² from those of liquid drops, mostly read at second hand, where 0.45 was allowed and predicting none gives 0.94. Under half of the large changes had the right sign. The drops' works were divided by 0.78, for temperature. A real drop lies on the products of its reaction, while this film lies on the unreacted crystal. The angle was not scored, and the height and any barrier are unchecked.", "properties": {}}, "known_limit": "There is no Hubbard U, and no spin unless the metal is a magnet, so the oxide's metal ions at the cut face may be poorly described.", "work_of_adhesion_J_per_m2": 1.03, "work_to_part_J_per_m2": 2.11, "work_to_part_before_sides_relax_J_per_m2": 3.27, "work_to_part_by_PET_MAD_J_per_m2": 1.73, "given_back_as_sides_relax_J_per_m2": {"film": 0.25, "ceramic": 0.91}, "contact_angle_degrees": 0, "metal_surface_energy_J_per_m2": 0.52, "ceramic_surface_energy_mean_of_both_faces_J_per_m2": 2.29, "first_layer_above_highest_ceramic_atom_angstrom": 1.39, "first_layer_to_nearest_ceramic_atom": {"In–O": {"least_angstrom": 2.18, "mean_angstrom": 2.38, "film_atoms": 8, "film_atoms_near_the_least": 6, "near_means_within_angstrom": 0.35}, "In–Ir": {"least_angstrom": 2.62, "mean_angstrom": 2.79, "film_atoms": 8, "film_atoms_near_the_least": 6, "near_means_within_angstrom": 0.35}}, "in_the_top_angstrom_of_a_cell_of_the_bare_face": "2 O and 2 Ir", "area_angstrom2": 73.5, "film_principal_strains": [0.0112, -0.0436], "angle_as_laid_between_film_shortest_in_plane_bond_and_face_shortest_repeat_degrees": 58.5, "k_mesh": [5, 2, 1], "crystals": ["IrO₂ is indexed in P42/mnm, with a = 4.473 Å, c = 3.159 Å, as DFT relaxed it. It started from the Crystallography Open Database's entry 2101854, which PET-MAD relaxed first."], "structure_relaxed_by_PET_MAD": {"cell_angstrom": [[-5.476, 0.0, 0.0], [0.0, -13.419, 0.0], [0.0, 0.0, 30.484]], "elements": ["O", "O", "O", "O", "O", "O", "Ir", "Ir", "Ir", "Ir", "Ir", "Ir", "O", "O", "O", "O", "O", "O", "O", "O", "O", "O", "O", "O", "Ir", "Ir", "Ir", "Ir", "Ir", "Ir", "O", "O", "O", "O", "O", "O", "O", "O", "O", "O", "O", "O", "Ir", "Ir", "Ir", "Ir", "Ir", "Ir", "O", "O", "O", "O", "O", "O", "O", "O", "O", "O", "O", "O", "Ir", "Ir", "Ir", "Ir", "Ir", "Ir", "O", "O", "O", "O", "O", "O", "In", "In", "In", "In", "In", "In", "In", "In", "In", "In", "In", "In", "In", "In", "In", "In", "In", "In", "In", "In", "In", "In", "In", "In", "In", "In", "In", "In", "In", "In", "In", "In"], "positions_angstrom": [[-4.79, -5.831, 5.5], [-4.79, -1.358, 5.5], [-4.79, -10.304, 5.5], [-2.052, -5.352, 5.5], [-2.052, -0.879, 5.5], [-2.052, -9.825, 5.5], [-3.577, -9.051, 6.265], [-3.577, -4.578, 6.265], [-3.577, -0.105, 6.265], [-0.839, -6.605, 6.265], [-0.839, -2.132, 6.265], [-0.839, -11.079, 6.265], [-2.476, -7.586, 7.021], [-2.476, -3.113, 7.021], [-2.476, -12.059, 7.021], [-5.214, -8.07, 7.021], [-5.214, -3.597, 7.021], [-5.214, -12.544, 7.021], [-1.123, -5.862, 8.056], [-1.123, -1.388, 8.056], [-1.123, -10.335, 8.056], [-3.861, -5.322, 8.056], [-3.861, -0.848, 8.056], [-3.861, -9.795, 8.056], [-5.468, -8.925, 8.81], [-5.468, -4.452, 8.81], [-5.468, -13.399, 8.81], [-2.73, -6.731, 8.81], [-2.73, -2.258, 8.81], [-2.73, -11.204, 8.81], [-4.339, -7.565, 9.618], [-4.339, -3.092, 9.618], [-4.339, -12.038, 9.618], [-1.601, -8.091, 9.618], [-1.601, -3.618, 9.618], [-1.601, -12.564, 9.618], [-2.949, -5.834, 10.612], [-2.965, -1.358, 10.596], [-2.968, -10.29, 10.586], [-0.212, -5.34, 10.617], [-0.224, -0.889, 10.591], [-0.23, -9.831, 10.589], [-1.807, -8.943, 11.403], [-1.804, -4.474, 11.436], [-1.809, 0.002, 11.4], [-4.538, -6.7, 11.432], [-4.547, -2.238, 11.412], [-4.55, -11.184, 11.395], [-0.637, -7.604, 12.181], [-0.641, -3.13, 12.203], [-0.62, -12.116, 12.18], [-3.364, -8.03, 12.195], [-3.391, -3.589, 12.184], [-3.357, -12.481, 12.179], [-4.776, -5.808, 13.265], [-4.805, -1.301, 13.165], [-4.811, -10.296, 13.162], [-2.041, -5.361, 13.26], [-2.067, -0.879, 13.178], [-2.065, -9.877, 13.151], [-3.61, -9.043, 14.036], [-3.598, -4.469, 14.112], [-3.614, -13.438, 14.053], [-0.861, -6.69, 14.084], [-0.872, -2.147, 14.062], [-0.874, -11.136, 14.049], [-2.342, -7.774, 14.954], [-2.395, -3.109, 14.95], [-2.373, -12.156, 15.001], [-5.136, -8.045, 14.943], [-5.088, -3.405, 14.971], [-5.099, -12.399, 15.013], [-3.837, -10.922, 16.126], [-6.58, -13.581, 16.138], [-3.822, -15.184, 16.029], [-6.467, -16.463, 17.03], [-3.622, -18.262, 16.863], [-6.353, -19.342, 16.634], [-3.735, -21.178, 16.742], [-6.554, -9.378, 16.048], [-6.91, -12.586, 18.97], [-4.261, -14.331, 19.039], [-7.091, -15.682, 19.83], [-4.305, -17.565, 19.672], [-7.004, -19.437, 19.576], [-4.221, -21.239, 19.696], [-6.903, -22.75, 19.085], [-4.151, -11.094, 19.189], [-8.02, -10.64, 22.285], [-5.282, -12.318, 22.285], [-8.02, -13.995, 22.285], [-5.282, -15.672, 22.285], [-8.02, -17.35, 22.285], [-5.282, -19.027, 22.285], [-8.02, -20.705, 22.285], [-5.282, -22.382, 22.285], [-3.368, -12.481, 24.984], [-6.106, -14.158, 24.984], [-3.368, -15.836, 24.984], [-6.106, -17.513, 24.984], [-3.368, -19.19, 24.984], [-6.106, -20.868, 24.984], [-3.368, -22.545, 24.984], [-6.106, -10.803, 24.984]]}, "structure_relaxed_by_DFT": {"cell_angstrom": [[-5.476, 0.0, 0.0], [0.0, -13.419, 0.0], [0.0, 0.0, 30.484]], "elements": ["O", "O", "O", "O", "O", "O", "Ir", "Ir", "Ir", "Ir", "Ir", "Ir", "O", "O", "O", "O", "O", "O", "O", "O", "O", "O", "O", "O", "Ir", "Ir", "Ir", "Ir", "Ir", "Ir", "O", "O", "O", "O", "O", "O", "O", "O", "O", "O", "O", "O", "Ir", "Ir", "Ir", "Ir", "Ir", "Ir", "O", "O", "O", "O", "O", "O", "O", "O", "O", "O", "O", "O", "Ir", "Ir", "Ir", "Ir", "Ir", "Ir", "O", "O", "O", "O", "O", "O", "In", "In", "In", "In", "In", "In", "In", "In", "In", "In", "In", "In", "In", "In", "In", "In", "In", "In", "In", "In", "In", "In", "In", "In", "In", "In", "In", "In", "In", "In", "In", "In"], "positions_angstrom": [[-4.79, -5.831, 5.5], [-4.79, -1.358, 5.5], [-4.79, -10.304, 5.5], [-2.052, -5.352, 5.5], [-2.052, -0.879, 5.5], [-2.052, -9.825, 5.5], [-3.577, -9.051, 6.265], [-3.577, -4.578, 6.265], [-3.577, -0.105, 6.265], [-0.839, -6.605, 6.265], [-0.839, -2.132, 6.265], [-0.839, -11.079, 6.265], [-2.476, -7.586, 7.021], [-2.476, -3.113, 7.021], [-2.476, -12.059, 7.021], [-5.214, -8.07, 7.021], [-5.214, -3.597, 7.021], [-5.214, -12.544, 7.021], [-1.123, -5.862, 8.056], [-1.123, -1.388, 8.056], [-1.123, -10.335, 8.056], [-3.861, -5.322, 8.056], [-3.861, -0.848, 8.056], [-3.861, -9.795, 8.056], [-5.468, -8.925, 8.81], [-5.468, -4.452, 8.81], [-5.468, -13.399, 8.81], [-2.73, -6.731, 8.81], [-2.73, -2.258, 8.81], [-2.73, -11.204, 8.81], [-4.339, -7.565, 9.618], [-4.339, -3.092, 9.618], [-4.339, -12.038, 9.618], [-1.601, -8.091, 9.618], [-1.601, -3.618, 9.618], [-1.601, -12.564, 9.618], [-2.946, -5.84, 10.604], [-2.961, -1.363, 10.588], [-2.968, -10.299, 10.58], [-0.209, -5.331, 10.606], [-0.223, -0.877, 10.586], [-0.228, -9.822, 10.582], [-1.808, -8.942, 11.39], [-1.805, -4.47, 11.423], [-1.815, 0.007, 11.39], [-4.542, -6.705, 11.415], [-4.548, -2.23, 11.407], [-4.556, -11.185, 11.383], [-0.649, -7.602, 12.166], [-0.645, -3.124, 12.207], [-0.631, -12.112, 12.175], [-3.376, -8.037, 12.182], [-3.397, -3.583, 12.191], [-3.368, -12.48, 12.167], [-4.75, -5.83, 13.23], [-4.784, -1.3, 13.153], [-4.798, -10.3, 13.138], [-2.018, -5.34, 13.224], [-2.055, -0.86, 13.158], [-2.049, -9.86, 13.132], [-3.597, -9.043, 14.011], [-3.587, -4.475, 14.063], [-3.595, -13.435, 14.042], [-0.85, -6.667, 14.064], [-0.856, -2.139, 14.035], [-0.859, -11.118, 14.037], [-2.339, -7.772, 14.938], [-2.398, -3.094, 14.886], [-2.355, -12.147, 14.987], [-5.116, -8.034, 14.923], [-5.071, -3.398, 14.93], [-5.073, -12.379, 14.995], [-3.811, -10.878, 16.061], [-6.549, -13.542, 16.106], [-3.798, -15.15, 16.007], [-6.469, -16.456, 16.863], [-3.684, -18.073, 16.877], [-6.437, -19.293, 16.564], [-3.756, -20.962, 16.617], [-6.55, -9.351, 16.003], [-6.743, -12.657, 18.961], [-4.086, -14.354, 19.122], [-6.942, -15.834, 19.683], [-4.26, -17.628, 19.657], [-6.896, -19.531, 19.491], [-4.115, -21.36, 19.544], [-6.798, -22.841, 19.016], [-4.005, -11.152, 19.035], [-8.016, -10.696, 22.159], [-5.278, -12.373, 22.159], [-8.016, -14.051, 22.159], [-5.278, -15.728, 22.159], [-8.016, -17.406, 22.159], [-5.278, -19.083, 22.159], [-8.016, -20.76, 22.159], [-5.278, -22.438, 22.159], [-3.364, -12.536, 24.858], [-6.102, -14.214, 24.858], [-3.364, -15.891, 24.858], [-6.102, -17.569, 24.858], [-3.364, -19.246, 24.858], [-6.102, -20.924, 24.858], [-3.364, -22.601, 24.858], [-6.102, -10.859, 24.858]]}, "work_of_adhesion_is_capped": "The calculated work to part is larger than the metal's own work of cohesion, so the work of adhesion is the latter. The work to part is the interface's, and a margin of under about 0.1 J/m² doesn't settle which would break first.", "notes_on_the_results": {"warnings": ["The ceramic's top, from which the height is taken, is at its highest O, and 0.28 Å above the bare face's. Of the atoms in its outer 1 Å, 6 of 6 O have risen by 0.17 to 0.28 Å and 2 of 6 Ir have risen by 0.11 Å. The rest have kept their heights within 0.1 Å.", "By PET-MAD's energies of known phases, these two would react, by 0.77 eV an atom. This is their contact before any new phase has grown."]}, "run_times": ["search of a film's placings with PET-MAD (104 atoms): 96 s on 16 vCPUs (Intel Xeon).", "r²SCAN+rVV10 relaxation of a slab, 5 runs (32 to 104 atoms): 58 to 767 s each on 16 vCPUs (AMD EPYC, Intel Xeon)."]}